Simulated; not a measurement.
{"material": "amorphous Si₅₁Li₃₄Ge₁₅ oxide", "nominal_atomic_percent": {"Ge": 6.02, "Li": 13.65, "O": 59.84, "Si": 20.48}, "how_its_cells_were_made": "The learned potential PET-MAD-S 1.6 cooled 6 melts of about 102 atoms (starting temperature 4000 to 4400 K) at 110 to 120 K/ps, with its pressure corrected to DFT's, to 45% of their starting temperature, and then to 300 K in a few ps. VASP, in r²SCAN+rVV10 without spin, then relaxed each glass's atoms and volume at 0 K. Springs kept the hot anions from pairing. So fast a quench leaves more disorder than a real glass has, and the composition may really crystallise or unmix.", "cell": "Number 6 of 6. One cell's values scatter about the glass's.", "atoms_in_the_cell": {"Ge": 7, "Li": 14, "O": 61, "Si": 20}, "structure": {"method": "A learned potential's quench, last relaxed in r²SCAN+rVV10 by our DFT code.", "cubic_cell_side_angstrom": 10.813, "positions_angstrom": {"Ge": [[10.3, 2.44, 5.88], [8.22, 4.52, 7.44], [1.09, 3.95, 3.52], [8.62, 6.35, 3.03], [5.74, 3.21, 8.73], [3.04, 5.48, 0.67], [0.75, 7.0, 2.33]], "Li": [[3.98, 9.89, 8.23], [4.92, 5.64, 6.74], [8.79, 3.2, 10.22], [3.35, 8.68, 0.66], [7.74, 7.67, 0.07], [5.61, 7.68, 8.68], [9.63, 10.18, 7.91], [1.81, 0.04, 9.79], [8.88, 9.54, 2.0], [3.46, 5.17, 4.17], [2.9, 3.92, 7.24], [10.24, 6.89, 6.41], [0.72, 9.88, 2.3], [0.06, 5.11, 8.97]], "O": [[3.29, 6.04, 9.86], [2.59, 1.42, 5.66], [9.25, 9.88, 4.59], [9.4, 1.7, 4.59], [4.66, 1.41, 4.03], [5.1, 7.48, 2.68], [0.24, 3.23, 2.19], [7.77, 10.63, 8.76], [5.7, 5.26, 3.9], [5.98, 1.63, 7.96], [7.41, 3.88, 8.86], [6.65, 2.91, 4.62], [5.28, 7.44, 6.81], [7.87, 0.53, 6.33], [5.36, 3.05, 10.44], [6.2, 2.3, 2.05], [7.03, 4.92, 6.21], [4.56, 5.21, 1.53], [1.52, 9.81, 5.62], [2.38, 0.02, 7.96], [9.73, 7.49, 9.92], [2.35, 0.7, 3.1], [0.08, 8.33, 1.22], [4.64, 4.11, 7.86], [4.04, 8.55, 9.64], [5.73, 9.99, 7.17], [0.67, 1.72, 0.09], [0.75, 8.35, 3.53], [7.45, 8.49, 5.78], [8.0, 9.5, 0.39], [3.23, 5.36, 5.92], [1.44, 8.06, 9.73], [10.42, 4.06, 10.46], [3.14, 8.11, 4.28], [6.26, 0.63, 10.77], [2.16, 3.98, 0.6], [8.05, 8.11, 3.1], [9.56, 8.39, 7.49], [2.74, 3.25, 3.72], [4.17, 9.78, 2.36], [2.81, 7.35, 7.65], [9.37, 7.0, 4.75], [7.19, 6.05, 1.81], [3.98, 1.32, 1.08], [1.57, 5.6, 3.34], [1.29, 5.15, 7.64], [0.25, 1.09, 6.74], [5.33, 9.28, 4.71], [2.19, 10.19, 0.8], [10.66, 10.13, 10.09], [9.23, 5.86, 7.88], [7.34, 7.41, 9.02], [7.18, 0.53, 3.75], [2.29, 6.94, 1.35], [8.3, 4.79, 3.85], [10.07, 6.06, 2.13], [0.43, 3.67, 5.11], [10.14, 0.12, 1.85], [9.28, 3.18, 7.07], [8.87, 1.2, 10.61], [1.19, 7.14, 5.79]], "Si": [[6.82, 0.33, 7.55], [0.64, 3.32, 0.59], [3.08, 1.71, 4.15], [6.16, 1.78, 3.58], [10.31, 0.59, 0.38], [8.57, 8.39, 4.65], [1.66, 8.38, 4.88], [5.45, 1.83, 0.67], [8.42, 0.45, 4.8], [7.7, 0.0, 10.41], [6.94, 4.48, 4.63], [5.68, 6.0, 2.4], [0.07, 8.51, 10.44], [3.15, 0.13, 1.79], [2.13, 6.16, 6.75], [8.84, 7.41, 8.52], [4.44, 8.68, 3.52], [1.73, 0.33, 6.56], [2.89, 7.51, 9.24], [5.89, 8.69, 6.12]]}}, "density": {"method": "The volume that VASP's r²SCAN+rVV10 gave after the learned potential's quench.", "known_error": "It was 4% from the measured density (root mean square) in 45 oxide glasses and dense films.", "g_per_cm3": 2.81}, "thermal_conductivity": {"method": "Calculated by the harmonic theory of Allen and Feldman, in r²SCAN+rVV10 without spin, by our plane-wave PAW DFT code. That relaxed the cell's atoms again at its volume, to 0.003 eV/Å, and found its force constants by perturbation theory, at 500 eV and Γ. They were interpolated to 4×4×4 wavevectors, with the long-ranged forces of the Born charges. A mode's diffusivity sums its couplings to the others by the heat flux, and we gave that sum's delta function a Gaussian's standard deviation of 1.4 meV, which is four spacings of the lower half of the modes. The modes have Bose–Einstein statistics, and the structure is frozen at every temperature. Anharmonicity, the long free paths of sound waves, any electrons' heat and a film's interfaces are left out.", "known_error": "It usually reads low, and it failed its check on films. For about 55 bulk oxide glasses at room temperature, it gave a median 0.8 of the measured value, and 0.65 to 1.1 for eight in ten. About a quarter of those were measured as diffusivities, which we multiplied by our own heat capacities. For 19 oxide and nitride films the median was 0.8 too, but that range was 0.5 to 1.6, and it predicted the changes between one laboratory's films no better than assuming none. In–Zn and In–Ga–Zn oxides read 0.45 to 0.75, and no oxide of Hf or Zr could be checked. Other temperatures are nearly unchecked, and the cold values can be much lower still, as Si₃N₄'s was at 100 K.", "at_300_k_w_per_m_k": 0.87, "along_x_y_and_z_at_300_k_w_per_m_k": [0.854, 0.86, 0.895], "by_temperature_w_per_m_k": {"100 K": 0.452, "150 K": 0.619, "200 K": 0.732, "250 K": 0.811, "300 K": 0.87, "400 K": 0.948, "500 K": 0.997, "600 K": 1.03}}, "dielectric_response": {"method": "Perturbation theory in r²SCAN+rVV10 by our DFT code, on a shifted 2×2×2 mesh, with the ions' part from the harmonic modes at Γ. One soft mode can dominate that part in a cell.", "known_error": "These weren't themselves checked against measurements. In 356 oxide cells both constants were a median 2% above those of a method in VASP, whose static constant erred by about 25% against measured oxides. That one was 1.6 to 1.8 times too high for five of nine films with much La or Zr, and only 0.4 to 0.6 of the four highest measured constants, those of Nb₂O₅, SrTa₂O₆, LaLuO₃ and a bismuth borate.", "electronic_dielectric_constant": 2.5, "static_dielectric_constant": 6.28, "mean_born_charges_e": {"Ge": 3.31, "Li": 1.06, "O": -1.67, "Si": 3.18}}, "run_times": ["r²SCAN+rVV10 relaxation, perturbation theory with a field and Allen–Feldman sums in our DFT code (102 atoms): 424 s on 16 vCPUs (AMD EPYC)."]}